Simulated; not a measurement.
{"formula": "La3Ge2", "space_group": "P4/mbm", "property": "electric field gradients and quadrupole couplings", "method": {"name": "r²SCAN", "program": "dft", "known_error": "In our tests on 74 crystals, none a known magnet or with a U, 83 quadrupole couplings lay typically 10% from the measured ones, but small ones can be far off, and in four salts with nearly degenerate d orbitals Fe's Mössbauer splittings were mostly 1.6 to 3 times too large."}, "notes": ["The gradients are for atoms at rest. Vzz is the tensor's principal value of largest size. A coupling is the size of eQVzz/h, for the isotope's tabulated quadrupole moment Q (Stone, IAEA, INDC(NDS)-0833, 2021). A site's number counts its element's sites in the structure's order.", "The gradients are those of the magnetic state, whose order, uneven filling of the orbitals or slight distortion can give a site a gradient or an asymmetry that the structure's symmetry forbids. Where it makes a site's atoms differ, the largest is given. An NQR line leaves out the hyperfine field of that order, which would split it."], "caution": "Some of these results are doubtful; see the notes after them.", "structure": {"cell": {"a": 8.066, "c": 4.47}, "sites": [["La", "2a", 0, 0, 0], ["La", "4h", 0.1733, 0.6733, 0.5], ["Ge", "4g", 0.3838, 0.8838, 0]], "relaxed_in": "r²SCAN", "starting_structure": "a calculated one from the Alexandria database"}, "values": {"sites": {"La1": {"Vzz_1e21_V_per_m2": 12.8, "asymmetry": 0.24, "Vzz_axis": "along c", "isotope": "139La", "quadrupole_coupling_size_MHz": 63.7, "highest_NQR_line_MHz": 13.6}, "La2": {"Vzz_1e21_V_per_m2": 11.8, "asymmetry": 0.06, "Vzz_axis": "at right angles to c", "isotope": "139La", "quadrupole_coupling_size_MHz": 58.9, "highest_NQR_line_MHz": 12.6}, "Ge": {"Vzz_1e21_V_per_m2": 10.4, "asymmetry": 0.29, "isotope": "73Ge", "quadrupole_coupling_size_MHz": 49.1, "highest_NQR_line_MHz": 8.12}}}, "ground_state": {"method": "r²SCAN", "program": "dft", "energy_above_hull_meV_per_atom": 67, "magnetic_order": "ferromagnetic", "kind_of_order_is_decided_in_this_method": null}, "notes_on_the_results": {"notes": ["At Ge, a coarser mesh of k-points may change the gradient by up to a quarter, or by 0.04 × 10²¹ V/m² where it is small.", "The remaining notes are on the crystal's structure and ground state.", "DFT often gives a metal weak moments that the real one lacks, so this one's may not be real.", "A distortion to a lower symmetry strains the crystal by up to 0.3% and shifts atoms by up to 0.04 Å, which is averaged out in the structure that is given."]}, "run_times": {"this_property": ["r²SCAN single point with electric field gradients (10 atoms, 1,260 k-points, spin-polarised): 9.2 min on 16 vCPUs (Intel Xeon).", "r²SCAN single point with electric field gradients (10 atoms, 648 k-points, spin-polarised): 13 min on 4 vCPUs (Intel Xeon).", "Together these used 3.3 vCPU-hours."]}}